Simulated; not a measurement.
{"defect": "a vacancy of O", "place": "3.2 Å into the amorphous HfO₂ from interface 1, amorphous In₂O₃ under amorphous HfO₂", "stack": "amorphous HfO₂ on amorphous In₂O₃", "series": ["the O vacancy in a stack of amorphous HfO₂ on amorphous In₂O₃, by its depth at interface 1, amorphous In₂O₃ under amorphous HfO₂"], "model": "The clean cell has 250 atoms and is 11.0 × 11.0 Å in the plane. It repeats 14 Å of amorphous In₂O₃ and 12 Å of amorphous HfO₂, with no vacuum. The periodic stack has 14 Å of amorphous In₂O₃ and 12 Å of amorphous HfO₂, with two abrupt interfaces and no hydrogen. Both glasses were melted and quenched together, with walls to keep their cations from mixing, on the learned potential NEP89, and then annealed on the learned potential PET-MAD, while a restraint kept the layers from polarising along the normal. This one was chosen from 8 that r²SCAN relaxed, by their energies, gaps, built-in fields and odd coordinations. r²SCAN aged it by keeping whichever of 420 local disturbances lowered it without ordering the glass further, and relaxed its atoms and its period at a fixed area. It is one model of many possible local structures.", "method": "Plane-wave PAW DFT in our DFT code, with waves that fade out about a cutoff of 510 eV and end at 561, the one k-point (¼, ¼, ¼) and 0.01 eV of Gaussian smearing. The meta-GGA r²SCAN and the screened hybrid HSE06 each relaxed all the atoms, at a fixed lattice. The learned potential PET-MAD, which knows no charge, relaxed 36 starts near this site and proposed 7 forms. Rough neutral single points, and then the relaxed states' orbitals, suggested which charges could be stable with the Fermi level between about -0.3 and 3.6 eV on HSE06's scale below. No charge past ±4 was tried, nor past ±2 in a cell that differs from the clean one only by an O atom or an added H. r²SCAN relaxed the likeliest forms, and some that were built by rule, with the charge +2, +1 or 0. In each charge that it held, it also relaxed any new form among the lowest two that another learned potential found from those forms and 32 or more distortions. That search had two rounds, whose starts and forms are counted together, repeats included. The second had more and other distortions, and handed up to twice as many forms to r²SCAN. HSE06 relaxed the lowest of them and further starts, with the charge +2 or 0. Each charge's lowest state was then solved again, in every functional, with a free spin and a search for lower electronic states. A charge counts only if it stays at the defect. Its periodic images are removed by this study's own solution of Komsa and Pasquarello's model, with a Gaussian charge and a fitted dipole between layers of calculated permittivity, lined up at the far atoms. As a check, HSE06 relaxed each state again in a cell of twice the area, without that search. A layer's band edges are calculated apart, in the same functional on a k-mesh, and lined up by the potential at its inner atoms. They are the bulk material's, and lack a thin layer's confinement, though a monolayer's are those of the lone sheet. A crystal's have r²SCAN's shift from spin–orbit coupling, which nothing else has, and a glass's lie in the tails of its bands. No energy has vibrations or temperature.", "known_errors": "Against 10 measured levels of dangling bonds at Si and SiC under SiO₂, HSE06 was 0.58 eV off on average (28% of the gap). That failed our check, as it did no better between like cases than predicting no change. On Si its +1/0 levels were on average 0.31 eV too low (28%), and its 0/−1 levels 0.13 eV too high (12%). On SiC those of a C adatom over a second-layer C, which may not be the measured centre, were 2.01 eV too high (62%). Against 46 measured levels of main-group defects in bulk crystals, placed in the middle of such stacks' channels, HSE06 gave a value for 43, and was 0.13 eV off on average (7% of the gap). That missed our marks, but beat predicting no change between like cases. Against 24 measured levels of transition metals placed likewise, HSE06 was 0.18 eV off on average (13% of the gap). That passed our check. Against 9 measured levels in insulators, which are less surely assigned, HSE06 gave a value for 7, and was 0.54 eV off on average (8% of the insulator's calculated gap), mostly too low. That missed our marks, but beat predicting no change between like cases. Against 36 measured valence offsets at insulators, HSE06 was 0.73 eV off on average (36% of their size), mostly too low. That missed our marks, but beat predicting no change between like cases. HSE06's isotropic hyperfine couplings were a median of 22% from 9 measured ones. That missed our marks, but beat predicting no change between like cases. A 4×4 k-mesh moved r²SCAN's formation energies of seven defects by up to 0.03 eV (about 1%) in a stack on Si that is 12 Å wide, and a Si vacancy's by 0.18 eV (about 5%) in one of 11 Å. The search for forms had one round unless the method says two, and it can miss a lower one, above all in a glass. After one round, a harder search put some charge over 0.1 eV lower in r²SCAN in 18 of 70 random defects, by 0.55 eV on average (19% of those formation energies) and up to 1.3. After two, a third round did so in 8 of 50 others, by 0.47 eV on average (23% of those formation energies) and up to 1.0. A state with fewer than two unpaired electrons had our DFT code's light search for lower electronic states, and its standard one lowered none of 180 such states. In 139 defects, VASP's r²SCAN levels on the same structures differed by 0.02 eV on average (0.8% of the first layer's HSE06 gap).", "notes": ["In HSE06's charge +2 every held start rebonded, so that the defect left the site at which it was made, or spread into the glass.", "In r²SCAN charge +2 lies 1.07 eV lower, by its relaxation alone, once the defect has moved to a site nearby, which isn't counted here.", "In charge +2 the atoms ended in different forms in HSE06 and r²SCAN, so part of their difference is one of structure.", "No vacancy was annealed. An ionic glass can close up around an ionised one, so charge +2 may reach lower forms, which would raise its levels. In two bulk cells of amorphous IGZO, anneals gained 0.5 to 0.9 eV, though much of that may have been the glass's own ageing.", "None of the other charges that were tried gave HSE06 a deep level in that range. This cell can't show a shallow level.", "The defect may have further levels in its own layer's wider gap, since a charge whose orbital lies in the bands of amorphous In₂O₃ can't be kept on it here.", "In the cell of twice the area, the stack rearranged far from the defect in charge +2, so that gives no check."], "conventions": "Edges, levels and orbitals count from each functional's own valence edge of amorphous In₂O₃, where that layer comes nearest to the defect. A formation energy has the Fermi level there, and exchanges atoms with O₂ molecules. Atoms keep their numbers in the clean stack. The near atoms' places count from the defect's centre, with z across the layers. Each is at its periodic image nearest that, so a bond may cross the cell's edge. An IAO charge is an atom's charge in our DFT code's intrinsic atomic orbitals.", "the_site_in_the_clean_stack_in_HSE06": {"atoms": [{"atom": "O235", "bonds_angstrom": ["Hf 2.024", "Hf 2.119", "Hf 2.205"], "bond_angles_degrees": [100.8, 107.0, 146.7], "iao_charge": -0.78}], "distances_between_its_neighbours_angstrom": [3.19, 3.48, 4.05]}, "band_edges_eV": {"HSE06": {"amorphous In₂O₃": {"valence": 0.0, "conduction": 2.04}, "amorphous HfO₂": {"valence": -0.28, "conduction": 5.28}}, "HISS": {"amorphous In₂O₃": {"valence": 0.0, "conduction": 2.96}, "amorphous HfO₂": {"valence": -0.3, "conduction": 6.06}}, "TASK": {"amorphous In₂O₃": {"valence": 0.0, "conduction": 2.02}, "amorphous HfO₂": {"valence": -0.28, "conduction": 5.03}}, "r²SCAN": {"amorphous In₂O₃": {"valence": 0.0, "conduction": 1.12}, "amorphous HfO₂": {"valence": -0.27, "conduction": 4.17}}}, "lowest held charges as the Fermi level rises through the gap of amorphous In₂O₃": {"HSE06": ["+2"], "HISS": ["+2"], "TASK": ["+2"], "r²SCAN": ["+2"]}, "charge_states": [{"charge": "+2", "formation_energy_eV": {"HSE06": -2.43, "HISS": -3.31, "r²SCAN": 0.51}, "in_HSE06": {"net_spin_moment_mu_B": 0, "atoms": [{"atom": "Hf156", "bonds_angstrom": {"O203": 1.941, "O55": 2.005, "O243": 2.063, "O126": 2.084, "O113": 2.137}, "iao_charge": 1.55, "iao_charge_in_the_clean_stack": 1.53}, {"atom": "Hf163", "bonds_angstrom": {"O180": 2.026, "O232": 2.08, "O210": 2.08, "O171": 2.123, "O55": 2.124, "O207": 2.131}, "iao_charge": 1.56, "iao_charge_in_the_clean_stack": 1.57}, {"atom": "Hf155", "bonds_angstrom": {"O219": 2.044, "O124": 2.12, "O93": 2.123, "O208": 2.148, "O210": 2.15, "O249": 2.254, "O55": 2.323}, "iao_charge": 1.58, "iao_charge_in_the_clean_stack": 1.55}, {"atom": "In2", "bonds_angstrom": {"O54": 2.102, "O67": 2.123, "O223": 2.137, "O73": 2.235, "O216": 2.288, "O122": 2.37}, "iao_charge": 1.26, "iao_charge_in_the_clean_stack": 1.25}, {"atom": "O79", "bonds_angstrom": {"In8": 2.067, "In48": 2.11, "In4": 2.137}, "bond_angles_degrees": [99.6, 104.3, 129.0], "iao_charge": -0.81, "iao_charge_in_the_clean_stack": -0.79}, {"atom": "In8", "bonds_angstrom": {"O79": 2.067, "O112": 2.126, "O57": 2.128, "O64": 2.26, "O96": 2.397}, "iao_charge": 1.25, "iao_charge_in_the_clean_stack": 1.21}, {"atom": "O115", "bonds_angstrom": {"In18": 2.139, "In1": 2.215, "In7": 2.268}, "bond_angles_degrees": [97.3, 109.3, 137.2], "iao_charge": -0.81, "iao_charge_in_the_clean_stack": -0.81}, {"atom": "O239", "bonds_angstrom": {"In11": 2.059, "In44": 2.126, "In5": 2.135}, "bond_angles_degrees": [95.8, 118.6, 122.3], "iao_charge": -0.84, "iao_charge_in_the_clean_stack": -0.82}], "distances_across_the_defect_angstrom": {"Hf163–Hf155": 3.46, "Hf156–Hf163": 3.48, "Hf156–Hf155": 4.1}, "new_bonds_angstrom": {"In2–O216": 2.29, "In8–O64": 2.26, "In17–O57": 2.26, "In35–O101": 2.45, "In38–O225": 2.32, "In48–O122": 2.34, "O55–Hf155": 2.32, "Hf138–O215": 2.63, "Hf162–O219": 2.45}, "broken_bonds_angstrom": {"In2–O79": 3.1, "In8–O115": 2.54, "In8–O239": 3.13, "In17–O126": 3.47, "In46–O225": 3.64, "O55–Hf142": 4.75, "O129–Hf147": 2.85, "Hf135–O187": 2.87, "Hf157–O181": 3.21}, "largest_move_of_a_host_atom_angstrom": {"within 5 Å": 2.46, "beyond": 0.92}, "included_correction_for_periodic_images_eV": 0.05, "near_atoms_angstrom": {"O55": [0.14, -0.13, -0.07], "Hf156": [0.68, 0.45, -1.91], "Hf155": [-0.58, 0.7, 1.98], "Hf163": [0.59, -2.15, 0.4], "O210": [0.24, -1.27, 2.25], "O208": [-2.16, -0.62, 1.37], "O93": [-1.09, 2.33, 0.71], "O243": [1.56, 2.13, -1.1], "O219": [1.42, 0.98, 2.28], "O126": [0.37, -1.54, -2.46], "O180": [-1.08, -2.74, -0.58], "O232": [2.48, -1.44, 0.94], "O203": [-0.88, 1.18, -2.81], "Hf144": [-3.39, -0.37, -0.13], "Hf149": [0.46, 3.43, -0.04], "O106": [-3.01, -1.48, -1.7], "O201": [-3.44, 1.44, -1.17], "O171": [-0.37, -3.53, 1.69], "O113": [2.33, 0.93, -3.18], "O249": [-1.54, -0.21, 3.8], "O124": [-1.27, 2.27, 3.22], "O207": [1.86, -3.85, 0.2], "In1": [-1.21, -2.38, -6.17], "In18": [-4.25, -2.5, -4.99], "O57": [-1.88, -0.49, -6.8], "O112": [-4.69, -0.78, -6.14], "O115": [-3.19, -3.19, -6.71], "In44": [4.39, -0.68, -7.2], "In5": [3.89, -4.23, -6.42], "In8": [-3.6, -1.01, -7.95], "O64": [-2.88, 0.92, -8.87], "O239": [4.8, -2.73, -7.63], "In7": [-4.05, -5.18, -7.37], "O79": [-2.83, -1.91, -9.64], "O96": [5.48, 0.17, -8.76], "In4": [-1.35, -3.45, -9.79], "In48": [-1.93, -0.24, -10.55], "In11": [4.33, -3.59, -9.43], "O67": [-3.54, 0.49, -11.67], "O223": [4.94, -2.56, -11.13], "O122": [-2.32, -1.59, -12.43], "O73": [4.57, 0.06, -11.99], "O216": [-4.54, -0.39, 12.05], "In2": [-4.64, -1.28, -12.08], "O54": [-4.51, -3.03, 13.0]}}}], "to_add_to_HSE06's_formation_energies_eV": {"with O from amorphous HfO₂ that is in equilibrium with the element Hf": -5.2}, "charges_tried_and_not_held": {"HSE06": {"0": "an electron lay in the stack's own empty states, wholly or in part"}, "r²SCAN": {"+1": "an electron lay in the stack's own empty states, wholly or in part", "0": "an electron lay in the stack's own empty states, wholly or in part"}}, "agreement_of_the_functionals": {"formation_energies_of_one_sign": "0 of 1"}, "run_times": ["r²SCAN relaxation in our DFT code, 10 runs (249 to 250 atoms): 114 to 4,499 s each on 16 vCPUs (AMD EPYC, AMD EPYC 9755, Intel Xeon).", "search of the defect's forms with the learned potential PET-MAD, 2 runs (249 atoms): 210 to 288 s each on 16 vCPUs (Intel Xeon).", "r²SCAN single point with a search for lower states in our DFT code, 2 runs (249 to 250 atoms): 163 to 324 s each on 32 vCPUs (AMD EPYC, Intel Xeon).", "r²SCAN rough single points on the proposed forms in our DFT code, 2 runs (249 atoms): 159 to 170 s each on 16 vCPUs (AMD EPYC).", "relaxations with a learned potential, and not DFT, 2 runs (249 atoms): 10 to 17 s each on one shared H100.", "HSE06 relaxation in our DFT code (250 atoms): 29 s on one H200.", "HSE06 single point with a search for lower states in our DFT code (250 atoms): 55 s on one H200.", "HSE06 relaxation in our DFT code, 3 runs (249 to 499 atoms): 30 to 89 s each on one H100.", "HSE06 single point with a search for lower states in our DFT code (249 atoms): 1,489 s on 32 vCPUs (AMD EPYC).", "HISS single point with a search for lower states in our DFT code (249 atoms): 1,509 s on 32 vCPUs (AMD EPYC).", "HISS single point with a search for lower states in our DFT code (250 atoms): 83 s on one H200.", "TASK single point with a search for lower states in our DFT code, 2 runs (249 to 250 atoms): 154 to 199 s each on 32 vCPUs (AMD EPYC).", "HSE06 relaxation in our DFT code (500 atoms): 877 s on 60 vCPUs (Intel Xeon)."]}